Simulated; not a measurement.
{"step": "Pt(CH3)2(CO)2* + O* → Pt(CH2)(CH3)(CO)2* + OH*", "face": "Pt(111)", "about": "Part of a network of reactions for the thermal atomic layer deposition of Pt on itself. The slab was cut from the crystal at rev-vdW-DF2's lattice (a = 3.954 Å), and is 6.8 Å thick, with its lowest 50% of atoms held. In rev-vdW-DF2's tests of this slab with Cl, CO and an adatom, a finer k-mesh than the energies' moved an energy of adsorption by up to 0.02 eV (1.5%), a wider cell (where the site was the same) by 0.03 eV (1.7%), and more held layers by 0.04 eV (2.7%), where the percentages are of those energies' mean size.", "method": "Plane-wave PAW DFT in our DFT code. rev-vdW-DF2 made the structures and vibrations, from starts that learned potentials proposed, and r²SCAN+rVV10, optB88-vdW and RPBE are single points on those structures. optB88-vdW is close kin to rev-vdW-DF2, so their agreement shows little, and RPBE has no dispersion, so it binds large fragments too weakly. A star marks what is adsorbed. Each fragment is alone in its cell on a clean face, where a film that grows is crowded and rough. Energies are electronic, with no zero-point energy unless they say so. The slab is Pt76, with its lowest 38 atoms held, in a cell of 1.29 nm² by 25 Å, with a dipole correction. Its k-mesh is 2×2 shifted for structures and 3×3 shifted for energies, which are extrapolated from a Gaussian smearing of 0.2 eV. Each energy had a search for lower electronic states. rev-vdW-DF2's also tested for a magnet, and the other methods have spin only where it found one. Wavenumbers are with the slab held still, so by the reduced mass the stretch of a bond to one of its atoms is too low, by up to about half where that atom is much the lighter. Reactants and products are each at their lowest found, and apart, from runs that aren't among those timed here. For a metal complex that any cycle doses, a whole silane, H2, O2, O3 and N2O, that is only among the forms in which it lands from the gas. Atoms count as bonded within 1.22 times the sum of their covalent radii plus 0.1 Å, and hollows of different stacking aren't told apart.", "search": "The learned potential PET-MAD began 18 scans and 40 guesses with the bonds half made, and refined the lowest, which it also tried at 24 other places. Another learned potential climbed from 32 copies of the lowest tops. DFT tried 3 of the lowest paths, and a lower one may exist. Moves between sites and conformers are taken to be faster than the step. One calculator jumped between all these structures, which is the likely cause of any warning on its trajectory's energy.", "known_errors": ["Against 15 barriers of small molecules on Ru, Rh, Ir and NiAl, derived from measurements (three are those of functionals that match molecular beams, one of them RPBE), the mean absolute error was 0.41 eV (46% of the mean size) in rev-vdW-DF2, 0.50 (55%) in r²SCAN+rVV10, 0.35 (39%) in optB88-vdW and 0.16 (18%) in RPBE. On average rev-vdW-DF2 put the 7 from the gas 0.56 eV (77%) too low, the 5 splittings on the surface 0.29 eV (31%) too low and the 3 recombinations 0.28 eV (22%) too high. In rev-vdW-DF2, 29 differences between them of over 0.2 eV (0.87 on average) were 58% off, and 86% had the right sign. So rev-vdW-DF2 missed our pass mark (0.2 eV and 25%, with differences under 50% off and 85% right in sign). RPBE met it. Trends between faces are barely tested. No measured case had a halogen, a precursor or a large ligand, or was on Mo or a silicide.", "In all 26 whole reactions that were checked against tabulated enthalpies (of metal halides, carbonyls and RuO₄), all four methods put the way from the gaseous precursor to the film too far uphill, by a mean 1.6 to 1.9 eV a molecule (47% to 57% of the mean size). Their spread doesn't show this error, and how it's shared among the steps is unknown.", "A random 162 steps were searched again on PET-MAD alone, about three times as hard and from another seed. In rev-vdW-DF2 its top was over 0.1 eV lower (about 14% of a typical barrier) in 24, and that much higher in 11. Only 10 of the lower ones were converged saddles that lead to the products, and those were at most 0.5 eV lower.", "As a test of the program alone, VASP made r²SCAN+rVV10 single points on the same structures for 1099 steps of smaller fragments without spin. Its barriers differed from our DFT code's by a mean 0.004 eV (0.6% of their mean size), and by at most 0.03."], "outcome": "The top is a saddle that was converged on DFT's forces, with a negative curvature along its mode. DFT relaxations from its two sides gave the structures before and after it. Those could stop at 0.05 eV/Å, so either may be a shelf and no true minimum.", "top_above_the_reactants_eV": {"rev-vdW-DF2": 1.47, "r²SCAN+rVV10": 1.49, "optB88-vdW": 1.6, "RPBE": 1.77, "range": "0.30 eV, 19% of their mean size (0.13 eV without RPBE)"}, "reaction_energy_eV": {"rev-vdW-DF2": -0.28, "r²SCAN+rVV10": -0.43, "optB88-vdW": -0.16, "RPBE": -0.16, "range": "0.27 eV, 105% of their mean size (0.27 eV without RPBE)", "signs": "agree"}, "rates": {"about": "By transition-state theory, at kT/h over the highest in free energy of the top and the two sides, with no tunnelling, diffusion or count of equivalent paths. Where two fragments meet, a constant is per site, and is to be multiplied by both coverages. The adsorbate's atoms vibrate harmonically on a rigid slab, with imaginary modes and those under 50 cm⁻¹ raised to that, which understates the entropy of what is loosely bound.", "°C": [200, 300, 400], "forward": {"rev-vdW-DF2_zero_point_change_to_the_top_eV": -0.2, "rev-vdW-DF2_prefactor_over_the_top_at_300_°C_per_s": "2.6e+12", "log10_rate_constant_per_s": {"rev-vdW-DF2": [-1.3, 1.2, 2.9], "r²SCAN+rVV10": [-1.4, 1.1, 2.8], "optB88-vdW": [-2.6, 0.0, 1.9], "RPBE": [-4.5, -1.5, 0.6], "range": [3.2, 2.7, 2.3], "range_without_RPBE": [1.3, 1.2, 1.0]}}, "backward": {"rev-vdW-DF2_zero_point_change_to_the_top_eV": -0.17, "rev-vdW-DF2_prefactor_over_the_top_at_300_°C_per_s": "1.6e+13", "log10_rate_constant_per_s": {"rev-vdW-DF2": [-3.8, -0.7, 1.4], "r²SCAN+rVV10": [-5.4, -2.1, 0.2], "optB88-vdW": [-3.8, -0.8, 1.3], "RPBE": [-5.6, -2.2, 0.1], "range": [1.8, 1.5, 1.3], "range_without_RPBE": [1.6, 1.4, 1.2]}}}, "in_rev-vdW-DF2": {"apart": {"Pt(CH3)2(CO)2*": "Pt to 4 Pt; C to 1 Pt (×2)", "O*": "O to 3 Pt", "Pt(CH2)(CH3)(CO)2*": "Pt to 3 Pt; C to 1 Pt (×2); C to 3 Pt", "OH*": "O to 2 Pt"}, "along_the_path": {"before": {"eV_against_the_top_on_the_structures_mesh": -0.89, "parting_C2–H5_Å": 1.09, "forming_H5–O14_Å": 2.22, "bonded": "Pt to 4 Pt; C to 1 Pt (×3); O to 3 Pt"}, "top": {"eV_against_the_top_on_the_structures_mesh": 0.0, "parting_C2–H5_Å": 1.34, "forming_H5–O14_Å": 1.28, "bonded": "Pt to 4 Pt; C to 1 Pt (×3); O to 3 Pt"}, "after": {"eV_against_the_top_on_the_structures_mesh": -1.33, "parting_C2–H5_Å": 3.85, "forming_H5–O14_Å": 0.98, "bonded": "Pt to 3 Pt; C to 1 Pt (×3); O to 2 Pt"}}, "at_the_top": {"bonds_to_the_slab_Å": {"Pt1–Pt(s)": [2.56, 2.69, 3.0, 3.07], "C2–Pt(s)": [2.12], "C10–Pt(s)": [1.98], "C12–Pt(s)": [1.98], "O14–Pt(s)": [2.11, 2.11, 2.36]}, "own_bonds_Å": {"Pt1–C2": 2.22, "C2–H5": 1.34, "Pt1–C6": 2.1, "Pt1–C10": 2.13, "C10–O11": 1.17, "Pt1–C12": 2.17, "C12–O13": 1.17}, "bader_charge_e": -0.61, "bader_charges_e": {"Pt1": 0.35, "C2": -0.36, "C6": -0.12, "C10": 0.92, "O11": -1.06, "C12": 0.91, "O13": -1.06, "O14": -0.79}, "work_function_eV": {"clean": 5.95, "with_it": 5.65}, "d_band_centre_of_the_bonded_atoms_when_clean_eV": -2.18, "largest_move_of_a_slab_atom_Å": 0.28, "wavenumbers_cm-1": "1441i 35i 50 60 64 71 106 129 180 198 210 220 242 282 289 326 404 421 428 445 454 491 510 518 598 739 802 834 837 1133 1188 1215 1301 1391 1403 1827 1852 2882 2955 3044 3051 3066", "structure_Å": "Pt1 0.00 0.00 2.09; C2 1.88 1.18 2.19; H3 1.61 2.14 2.65; H4 2.18 0.39 2.91; H5 3.19 1.29 1.91; C6 -1.21 -0.81 3.60; H7 -1.22 -1.90 3.51; H8 -2.22 -0.40 3.52; H9 -0.75 -0.51 4.56; C10 -1.17 1.77 2.22; O11 -1.57 2.34 3.16; C12 1.20 -1.80 2.20; O13 1.48 -2.43 3.15; O14 4.33 1.33 1.33; Pt(s) -1.04 -0.84 -0.09; Pt(s) -1.21 2.05 0.25; Pt(s) 1.62 -1.87 0.27; Pt(s) 1.50 1.03 0.11; Pt(s) 3.94 -0.26 0.00; Pt(s) 3.64 2.76 -0.05; Pt(s) 6.27 1.52 0.00"}}, "doubts": ["Some of these results are doubtful; see the notes after them."], "notes_on_the_results": {"doubts": ["Pt(CH2)(CH3)(CO)2* has a ligand that touches its Pt only by another atom than the usual C, which is 2.86 Å away.", "Pt(CH2)(CH3)(CO)2* is 0.38 eV higher in rev-vdW-DF2 in the lowest pose found with no bond past the usual limit."]}, "run_times": ["a search for a fragment's poses with the learned potential PET-MAD (89 atoms): 1,714 s on 16 vCPUs (AMD EPYC).", "a search for a step's saddles with the learned potential PET-MAD (90 atoms): 2,504 s on 16 vCPUs (Intel Xeon).", "rev-vdW-DF2 search for a saddle and its ends in our DFT code, with the learned potential PET-MAD choosing the steps (90 atoms): 2,897 s on 16 vCPUs (Intel Xeon).", "rev-vdW-DF2 relaxation of a slab in our DFT code (76 atoms): 85 s on 16 vCPUs (Intel Xeon).", "rev-vdW-DF2 single point on a slab in our DFT code, with a search for lower electronic states, 3 runs (76 to 90 atoms): 26 to 537 s each on 16 vCPUs (AMD EPYC).", "r²SCAN+rVV10 single point on a slab in our DFT code, with a search for lower electronic states, 2 runs (76 to 90 atoms): 201 to 670 s each on 16 vCPUs (AMD EPYC, Intel Xeon).", "optB88-vdW single point on a slab in our DFT code, with a search for lower electronic states, 2 runs (76 to 90 atoms): 99 to 106 s each on 16 vCPUs (AMD EPYC).", "RPBE single point on a slab in our DFT code, with a search for lower electronic states, 2 runs (76 to 90 atoms): 73 to 88 s each on 16 vCPUs (Intel Xeon).", "searches for saddles and their ends with a learned potential, and not DFT (90 atoms): 22 s on one shared H100.", "rev-vdW-DF2 force constants of an adsorbate by finite differences in our DFT code, 3 runs (90 atoms): 520 to 833 s each on 16 vCPUs (AMD EPYC, Intel Xeon)."]}